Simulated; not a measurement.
{"formula": "CsIrO4", "space_group": "C2/c", "property": "effective masses", "method": {"name": "r²SCAN without spin–orbit coupling or phonons, as the bare bands' conductivity masses, averaged over each edge's carriers at 300 K", "program": "The DFT code and BoltzTraP2 26.3.1"}, "notes": ["A carrier's mass is the harmonic mean over directions.", "The distance to the next band is the least at one k-point, among the states within 0.1 eV of the edge.", "Spin–orbit coupling on its heavy atoms can change the masses markedly.", "Values are capped at 50 mₑ. A heavier mass is only rough, and the interpolation's noise can make it far too light.", "Coordinates of k are in the reciprocal axes of the conventional cell."], "caution": "Some of these results are doubtful; see the notes after them.", "structure": {"cell": {"a": 6.848, "b": 11.673, "c": 6.22, "beta": 105.41}, "sites": [["Cs", "4e", 0, 0.1715, 0.25], ["Ir", "4e", 0, 0.4993, 0.25], ["O", "8f", 0.0025, 0.3923, 0.5284], ["O", "8f", 0.2569, 0.4633, 0.3243]], "relaxed_in": "r²SCAN", "starting_structure": "a calculated one from the Alexandria database"}, "values": {"electron_mass_mₑ": 12, "electron_masses_by_direction_mₑ": {"at 10° from c": 7.0, "at 10° from the normal to the bc plane": 11, "along b": "over 50"}, "electron_density_of_states_mass_mₑ": 16, "effective_density_of_conduction_states_at_300_K_per_cm3": 1.7e+21, "conduction_bottom_at": "near k = (0.04, 0.96, −0.15)", "distance_to_the_next_conduction_band_eV": 0.0, "hole_mass_mₑ": 2.2, "hole_masses_by_direction_mₑ": {"along c": 0.77, "normal to the bc plane": 36, "along b": 37}, "hole_density_of_states_mass_mₑ": 11, "effective_density_of_valence_states_at_300_K_per_cm3": 9.3e+20, "valence_top_at": "near k = (0.32, 0, 0.39)", "distance_to_the_next_valence_band_eV": 0.0}, "ground_state": {"method": "r²SCAN", "program": "dft", "energy_above_hull_meV_per_atom": 19, "magnetic_order": "none"}, "notes_on_the_results": {"notes": ["Electrons, whose edge lies at a point near k = (0.04, 0.96, −0.15): 7.05 mₑ at 10° from c, 11.1 at 10° from the normal to the bc plane and 59 along b, with a harmonic mean of 12.0. Their density-of-states mass, with all bands and valleys, is 16.5 mₑ. At the edge's own wavevector, the next band lies 0.29 eV higher. Among the states within 0.1 eV of the edge, that vertical distance falls to zero.", "HSE06 puts the conduction bottom at zone-boundary point k = (0, 1, 0), so the electrons' masses may differ from these.", "The gap of these bands, 0.76 eV, is well under HSE06's with spin–orbit coupling, 1.93, so their edges may be other states than the real ones, or have other shapes.", "The remaining notes are on the crystal's structure and ground state.", "In our tests on compounds of Rh, Ir, Pd, Pt or Au with oxygen or a halogen, so narrow a gap in r²SCAN was typically 45 to 65% narrower than HSE06's, which may itself be too wide."], "on_the_method": {"known_error": "We have no test on bands as narrow as its electrons', whose masses depend strongly on the functional, and whose real carriers often hop as small polarons."}}, "run_times": {"this_property": ["r²SCAN single point with band energies, 5 runs (12 atoms, 96 k-points): from 7 s (bands at 76 k-points) to 26 s (bands at 320 k-points) on 16 vCPUs (Intel Xeon), summing to 79 s.", "r²SCAN single point with band energies (12 atoms, 96 k-points, bands at 2 k-points): 18 s on 4 vCPUs (Intel Xeon).", "BoltzTraP2, band interpolation and Boltzmann transport (12 atoms, 4 bands, 586 irreducible k-points): 11 s on 4 vCPUs (AMD EPYC).", "Together these used 23 vCPU-minutes."]}}